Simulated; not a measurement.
{"formula": "SrTeSe3", "space_group": "Pnma", "property": "refractive index and optical absorption", "method": {"name": "r²SCAN+rVV10 by independent particles, moved to HSE06's gap, without excitons, local fields, phonons or spin–orbit coupling", "program": "dft", "known_error": "In our tests on 54 crystals with direct gaps over 1.2 eV, it missed the refractive index measured below the gap by 3% on average, while Abbe numbers were about a quarter too high, and absorption near the edge was often only half the measured."}, "notes": ["If p, d or f levels of Te form a band edge, spin–orbit coupling mixes them, which can brighten a weak or forbidden transition, though not one that parity forbids, and can shrink the spread between polarisations.", "Coordinates of k are in the reciprocal axes of the conventional cell.", "The remaining notes are on the crystal's structure and ground state.", "The ground state's band edges weren't searched for again with spin–orbit coupling, so its gap with that may be too wide. The ground state's two gaps alone don't show whether spin–orbit coupling has inverted the bands."], "caution": "Some of these results are doubtful; see the notes after them.", "structure": {"cell": {"a": 8.624, "b": 4.186, "c": 14.919}, "sites": [["Sr", "4c", 0.0916, 0.25, 0.1743], ["Te", "4c", 0.3311, 0.25, 0.9357], ["Se", "4c", 0.1867, 0.25, 0.7819], ["Se", "4c", 0.3603, 0.25, 0.4996], ["Se", "4c", 0.4711, 0.25, 0.1231]], "relaxed_in": "r²SCAN+rVV10", "starting_structure": "a calculated one from the Alexandria database"}, "values": {"refractive_index_at_long_wavelengths": 4.59, "electronic_permittivity": 21.1, "refractive_index_at_589_nm": 4.37, "refractive_index_at_589_nm_by_polarisation": {"along a": 4.71, "along b": 3.99, "along c": 4.61}, "birefringence_at_long_wavelengths": 1.278, "birefringence_at_589_nm": 0.725, "abbe_number": null, "onset_of_direct_absorption_at_1_per_μm_eV": 0.62, "onset_above_band_gap_eV": 0.27, "onset_of_direct_absorption_at_10_per_μm_eV": 1.21, "direct_absorption_at_589_nm_per_μm": 70, "efficiency_of_an_ideal_solar_cell_0.5_μm_thick_by_direct_absorption_percent": 6.4}, "ground_state": {"method": "r²SCAN+rVV10", "program": "dft", "energy_above_hull_meV_per_atom": 23, "magnetic_order": "none"}, "notes_on_the_results": {"notes": ["Every transition is moved up by 0.19 eV, which makes the least direct gap 0.55 eV, as in HSE06. The band gap in HSE06 is 0.35 eV, and without phonons nothing is absorbed between the two.", "The transition across r²SCAN+rVV10's least direct gap, at a point near k = (0.38, 0, 0), is weak: its Kane energy 2|p|²/m is 0.92 eV, as a mean over polarisations (2.8 along a, 0.00 along b and 0.00 along c). The first transition at that point whose mean Kane energy is 1 eV or more lies 0.96 eV higher.", "Some polarisation reaches 1 per μm at 0.56 eV, and at 0.84 eV all of them do, a spread of 0.28 eV. By axis, it is first reached at 0.56 eV along a, 0.84 eV along b and 0.67 eV along c.", "Up to 8 eV, the mean ε₂, smoothed by 0.1 eV, has peaks of 28 at 2.0 eV and 5.7 at 6.8 eV.", "Light of 589 nm lies above the direct gap, so the index there is the real part of a complex one, which we haven't tested and which can change fast with the wavelength. The mean index doesn't rise from 656 nm to 486, where it is 5.10 and 3.18, so it has no Abbe number.", "Sunlight (AM1.5G) offers 67.9 mA/cm² above the band gap of 0.35 eV, of which a film 500 nm thick on a mirror, with no reflection at its front, absorbs 62.0 by direct transitions. With only the radiative loss of a perfect absorber with that gap, a film's efficiency would be 6.4%.", "Spin–orbit coupling, which is left out, narrows the least direct gap by 0.11 eV, and may move the onsets by as much. A solar cell's efficiency could be far from this one.", "The onsets share the error of HSE06's gap. In our tests on 27 semiconductors to which it gave under 1 eV, HSE06 missed the measured gap by 0.2 eV on average.", "The remaining notes are on the crystal's structure and ground state.", "The crystal lies 23 meV per atom above another structure of this formula, one built by analogy with a form of SrBiSe₃, in space group P2_12_12_1.", "In r²SCAN+rVV10, a gap as narrow as this crystal's is often half the real one, or less."]}, "run_times": {"this_property": ["HSE06 single point with band energies, 3 runs (20 atoms, 32 k-points): from 50 s (bands at 7 k-points) to 53 s (bands at 8 k-points) on 32 vCPUs (AMD EPYC), summing to 2.6 min.", "r²SCAN+rVV10 single point with independent-particle optics (20 atoms, 56 k-points, 28-point k-mesh for the optics, 265 bands, k·p interpolation between the k-points): 66 s on 16 vCPUs (AMD EPYC).", "r²SCAN+rVV10 single point with independent-particle optics (20 atoms, 56 k-points, 1 k-point for the optics, 46 empty bands): 29 s on 16 vCPUs (AMD EPYC).", "Together these used 1.8 vCPU-hours."]}}